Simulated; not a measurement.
{"formula": "Pt4Ga3Al", "space_group": "R3", "property": "Bader charges", "method": {"name": "r²SCAN, with Bader's analysis of the density", "program": "our DFT code", "known_error": "In our tests on over 100 crystals, our DFT code's and VASP's mean charges of an element differed by 0.01 e in the median, and by about 0.3 e at most, in perchlorates, where our DFT code's match a calculation with all the electrons."}, "notes": ["Sites are numbered by element in the order of the structure's list, and are given only where an element's atoms differ by 0.05 e or more.", "A Bader charge is not an oxidation state: in a salt it's usually smaller, and in an alloy it also counts how the atoms share the space.", "Our own script averages the atoms' charges, and gives any maximum of the density on a bond between two like atoms of a non-metal or metalloid to those atoms.", "Electrons between the atoms, as in an electride, count as an atom's unless the density has a maximum there.", "The values leave out spin–orbit coupling."], "structure": {"cell": {"a": 6.944, "c": 8.495}, "sites": [["Pt", "3a", 0, 0, 0], ["Pt", "9b", 0.0354, 0.7676, 0.4661], ["Ga", "9b", 0.1023, 0.3934, 0.902], ["Al", "3a", 0, 0, 0.6933]], "relaxed_in": "r²SCAN", "starting_structure": "a calculated one from the Open Quantum Materials Database"}, "values": {"mean_charges_e": {"Pt": -1.14, "Ga": 0.81, "Al": 2.15}, "charges_of_unlike_sites_e": {"Pt1": -0.99, "Pt2": -1.19}, "mean_basin_volumes_Å3": {"Pt": 20.0, "Ga": 10.9, "Al": 5.2}}, "ground_state": {"method": "r²SCAN", "program": "our DFT code", "energy_above_hull_meV_per_atom": 27, "magnetic_order": "none"}, "run_times": {"this_property": ["Our DFT code, r²SCAN single point with Bader charges (8 atoms, 686 k-points): 49 s on 4 vCPUs (AMD EPYC)."]}}